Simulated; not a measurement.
{"formula": "C14H14Cl2N2O4", "space_group": "P-1", "property": "refractive index and optical absorption", "method": {"name": "r²SCAN+rVV10 by independent particles, moved to HSE06's gap, without excitons, local fields, phonons or spin–orbit coupling", "program": "dft", "known_error": "In our tests on three crystals of molecules or rare-gas atoms the refractive index was 6 to 9% too high, partly because their relaxed cells are denser than the measured ones."}, "notes": ["The onsets rest on HSE06's gap, which is too narrow in such crystals, and leave out excitons, which lower a real edge and so take back much of that error, or reverse it. In our two tests, that gap lay 0.3 and 0.4 eV above the measured edge of absorption.", "Coordinates of k are in the reciprocal axes of the conventional cell.", "The remaining notes are on the crystal's structure and ground state.", "In a crystal of molecules, the gap in r²SCAN+rVV10 was typically 35 to 45% narrower than by G₀W₀ in our tests."], "caution": "The crystal's structure or ground state is in some doubt; see the notes after the results.", "structure": {"cell": {"a": 4.746, "b": 9.518, "c": 16.595, "alpha": 105.3, "beta": 96.33, "gamma": 92.22}, "sites": [["C", "2i", 0.0135, 0.1938, 0.3446], ["C", "2i", 0.0154, 0.8705, 0.8803], ["C", "2i", 0.0554, 0.2823, 0.496], ["C", "2i", 0.0165, 0.6956, 0.255], ["C", "2i", 0.1362, 0.2919, 0.4194], ["C", "2i", 0.1475, 0.2195, 0.2708], ["C", "2i", 0.1517, 0.8256, 0.5041], ["C", "2i", 0.1935, 0.9135, 0.6557], ["C", "2i", 0.2286, 0.6075, 0.2912], ["C", "2i", 0.2766, 0.9224, 0.5793], ["C", "2i", 0.3041, 0.3727, 0.3073], ["C", "2i", 0.3552, 0.3954, 0.4025], ["C", "2i", 0.4052, 0.7494, 0.9419], ["C", "2i", 0.4503, 0.245, 0.971], ["H", "2i", -0.1206, 0.6259, 0.2012], ["H", "2i", 0.1167, 0.2529, 0.6976], ["H", "2i", 0.1537, 0.3565, 0.5548], ["H", "2i", 0.1992, 0.7163, 0.8015], ["H", "2i", 0.1861, 0.9201, 1.0041], ["H", "2i", 0.218, 0.8344, 0.445], ["H", "2i", 0.2876, 0.9896, 0.7143], ["H", "2i", 0.3054, 0.1401, 0.2527], ["H", "2i", 0.339, 0.5094, 0.4361], ["H", "2i", 0.3468, 0.1367, 0.9404], ["H", "2i", 0.4384, 1.0054, 0.5785], ["H", "2i", 0.3902, 0.7326, 0.0675], ["H", "2i", 0.497, 0.3862, 0.2795], ["H", "2i", 0.4294, 0.6329, 0.5799], ["O", "2i", 0.1097, 0.4749, 0.2853], ["O", "2i", 0.1705, 0.0424, 0.103], ["O", "2i", 0.4537, 0.6619, 0.8775], ["O", "2i", 0.5301, 0.3511, 0.6782], ["N", "2i", 0.0508, 0.7911, 0.8031], ["N", "2i", 0.211, 0.853, 0.9457], ["Cl", "2i", 0.1929, 0.3747, 0.9741], ["Cl", "2i", 0.1906, 0.8348, 0.2215]], "relaxed_in": "r²SCAN+rVV10", "starting_structure": "a measured one from the Crystallography Open Database"}, "values": {"refractive_index_at_long_wavelengths": 1.7, "electronic_permittivity": 2.89, "refractive_index_at_589_nm": 1.73, "refractive_index_at_589_nm_by_polarisation": {"at 42° from a": 1.68, "at 48° from b": 1.74, "at 35° from c": 1.77}, "birefringence_at_long_wavelengths": 0.075, "birefringence_at_589_nm": 0.086, "abbe_number": 35, "onset_of_direct_absorption_at_1_per_μm_eV": 5.13, "onset_above_band_gap_eV": 0.21, "onset_of_direct_absorption_at_10_per_μm_eV": 5.35, "direct_absorption_at_589_nm_per_μm": 0, "efficiency_of_an_ideal_solar_cell_0.5_μm_thick_by_direct_absorption_percent": 0.0}, "ground_state": {"method": "r²SCAN+rVV10", "program": "dft", "energy_above_hull_meV_per_atom": 246, "magnetic_order": "none"}, "notes_on_the_results": {"notes": ["Every transition is moved up by 0.82 eV, which makes the least direct gap 4.93 eV, as in HSE06. That is also its band gap, to within 0.02 eV.", "The transition across r²SCAN+rVV10's least direct gap, at the zone-boundary point k = (0.5, 0, −0.5), is weak: its Kane energy 2|p|²/m is 0.07 eV, as a mean over polarisations. The first transition at that point whose mean Kane energy is 1 eV or more lies 0.24 eV higher.", "Some polarisation reaches 1 per μm at 5.12 eV, and at 5.40 eV all of them do, a spread of 0.28 eV. The first polarisation lies at 47° from c and the last at 39° from b, 88° apart.", "Up to 12 eV, the mean ε₂, smoothed by 0.1 eV, has peaks of 3.5 at 6.0 eV, 1.0 at 7.8 eV and 3.2 at 10.5 eV.", "The remaining notes are on the crystal's structure and ground state.", "The crystal's relaxation moved far from the starting structure.", "Its volume ends 7% smaller than in the measured structure from which it began. The calculation leaves out thermal and zero-point expansion."]}, "run_times": {"this_property": ["HSE06 single point with band energies (72 atoms, 8 k-points, bands at 5 k-points): 28 s on 32 vCPUs (AMD EPYC).", "r²SCAN+rVV10 single point with independent-particle optics (72 atoms, 30 k-points, 292 bands, k·p interpolation between the k-points): 80 s on 16 vCPUs (AMD EPYC).", "r²SCAN+rVV10 single point with independent-particle optics (72 atoms, 30 k-points, 1 k-point for the optics, 109 empty bands): 52 s on 16 vCPUs (AMD EPYC).", "Together these used 50 vCPU-minutes."]}}